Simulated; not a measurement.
{"formula": "Ba2TbNbO6", "space_group": "I4/m", "property": "relaxed structure and ground state", "method": {"name": "r²SCAN", "program": "our DFT code", "in_general": "The crystal is relaxed with density functional theory in our DFT code, a plane-wave PAW code, using r²SCAN, a meta-GGA functional, with spin. DFT starts from a learned potential's guess (PET-MAD or PET-OMat) where that lies near the starting structure, and from the starting structure too where the guess goes far. A few collinear magnetic orders are tried wherever a moment survives, and the relaxation keeps the starting symmetry unless such an order lowers it. All this is at 0 K, for perfectly ordered crystals, without zero-point energy, spin–orbit coupling, a Hubbard U or long-range dispersion forces.", "caveats": ["Holding 4f in the core leaves false steps in formation energy. Beyond La's own error against measurement, our sesquioxides in plain r²SCAN are bound too weakly by 0.4 eV for each Pr, 0.25 for Nd and 0.1 for Sm, and too strongly by up to 0.1 for Tb to Er and 0.2 for Tm.", "The steps are smaller in alloys. The energy above competing phases mostly cancels these steps. A frozen 4f shell overstates the lanthanides' contraction. In our r²SCAN tests against measured cells, insulators' volumes were typically 2% too large with Pr or Nd and 1 to 2% too small with Dy to Tm, against 0.5% too large with Y, La or Lu.", "Our PAW files hold the 4f electrons of Tb in the core, as those of a trivalent ion, so its 4f moments and levels are left out unless a method treats that shell by name."]}, "notes": ["Tb is calculated as trivalent, with its 4f electrons held in the core, so their moment and levels are left out. Its PAW file is pslibrary's, regenerated by Quantum ESPRESSO 7.5's atomic code with an added f projector that was set by agreement with VASP.", "Holding 4f in the core leaves false steps in formation energy. Beyond La's own error against measurement, our sesquioxides in plain r²SCAN are bound too weakly by 0.4 eV for each Pr, 0.25 for Nd and 0.1 for Sm, and too strongly by up to 0.1 for Tb to Er and 0.2 for Tm. Gd's and Lu's, with 4f in the valence, are 0.15 and 0.2 too weak on that scale. The steps are smaller in alloys. The energy above competing phases mostly cancels these steps. A frozen 4f shell overstates the lanthanides' contraction. In our r²SCAN tests against measured cells, insulators' volumes were typically 2% too large with Pr or Nd and 1 to 2% too small with Dy to Tm, against 0.5% too large with Y, La or Lu."], "values": {"volume_Å3_per_atom": 15.2, "density_g_per_cm3": 6.8, "band_gap_eV": 3.6, "least_direct_gap_eV": 3.61, "magnetic_order_without_4f_moments": "none"}, "structure": {"cell": {"a": 5.975, "c": 8.518}, "sites": [["Ba", "4d", 0, 0.5, 0.25], ["Tb", "2a", 0, 0, 0], ["Nb", "2b", 0, 0, 0.5], ["O", "4e", 0, 0, 0.2651], ["O", "8h", 0.2343, 0.2967, 0]], "relaxed_in": "r²SCAN", "starting_structure": "a measured one from the Crystallography Open Database", "before_relaxation": {"space_group": "I4/m", "cell": {"a": 5.984, "c": 8.482}, "sites": [["Ba", "4d", 0, 0.5, 0.25], ["Tb", "2a", 0, 0, 0], ["Nb", "2b", 0, 0, 0.5], ["O", "4e", 0, 0, 0.271], ["O", "8h", 0.242, 0.292, 0]]}}, "measured": ["Measured at an unlisted temperature: a = 5.984 Å and c = 8.482 Å (Fu and IJdo, Journal of Solid State Chemistry 179, 1022, 2006; COD 1528501). The relaxed volume is 0.1% larger. In the measured cell, the relaxed fractional coordinates put every atom within 0.06 Å of its measured place."], "notes_on_the_results": {"notes": ["Relaxed Ba₂TbNbO₆: space group I4/m, 10 atoms in the primitive cell, 15.20 Å³ per atom, 6.80 g/cm³", "Neighbours: Ba has 12 O (4 at 2.82, 4 at 2.99 and 4 at 3.19 Å) [BaO₁₂ cuboctahedron]. Tb has 6 O at 2.26 Å [TbO₆ octahedron]. Nb has 6 O at 2.00 Å [NbO₆ octahedron]. O1 has 1 Nb at 2.00 Å, 1 Tb at 2.26 Å and 4 Ba at 2.99 Å. O2 has 1 Nb at 2.00 Å, 1 Tb at 2.26 Å and 4 Ba (2 at 2.82 and 2 at 3.19 Å). The shortest Ba–Tb distance is 3.67 Å and Ba–Nb 3.67 Å.", "Formation energy: −3.390 eV per atom, from bcc Ba (space group Im-3m), hcp Tb (space group P6_3/mmc), bcc Nb (space group Im-3m) and O₂ molecules.", "Magnetism: no moments survive from a start with parallel spins. Tb's 4f moment is left out, since its 4f electrons are held in the core.", "Band gap (r²SCAN): 3.60 eV, indirect, from the zone-boundary point k = (0, 0, 1) to the zone-boundary point k = (0.5, 0.5, 0). The least direct gap is 3.61 eV, at the zone-boundary point k = (0.5, 0.5, 0). Here k is in the reciprocal axes of the conventional cell."]}, "run_times": {"this_calculation": ["Our DFT code, r²SCAN single point, 2 runs (10 atoms): 9 s (245 k-points) and 12 s (4×4×4 k-mesh, spin-polarised) on 4 vCPUs (AMD EPYC).", "Our DFT code, r²SCAN relaxation (10 atoms, 4×4×4 k-mesh, 6 steps): 19 s on 4 vCPUs (AMD EPYC).", "Our DFT code, r²SCAN single point with band energies, 2 runs (10 atoms, 4×4×4 k-mesh): 7 s (bands at 35 k-points) and 9 s (bands at 77 k-points) on 4 vCPUs (AMD EPYC).", "Together these used 3.7 vCPU-minutes."]}}